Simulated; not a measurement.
{"formula": "TbZn3", "space_group": "Pnma", "property": "relaxed structure and formation energy", "method": {"name": "r²SCAN", "program": "our DFT code", "known_error": "On compounds of trivalent lanthanides with 4f in the core in our tests, it missed measured volumes by 1.5% and five formation enthalpies by 0.1 eV per atom on average. Its competing phases and elements may have used one too. Put on one zero, their energies agreed within 0.13 meV per atom in nine of ten, but about one magnetic run in fifty ended in another state."}, "notes": ["A learned potential took the relaxation's first steps, and DFT finished it. No distortion of lower symmetry was looked for, except any that an order of spins or orbitals brings, so the crystal may be unstable against one.", "The hull is built from a list of measured and predicted phases of these elements, in the same method. Most of those were relaxed by a learned potential and then loosely by DFT, which in a few left the potential's cell as it was.", "The states at the Fermi level are averaged over about 0.1 eV.", "A label such as Zn1 counts that element's sites, in the structure's order.", "The formation energy is relative to hcp Tb (taken without spin, though weak 5d moments would lower it by about 20 meV per atom) and hcp Zn.", "Tb is calculated as trivalent, with its 4f electrons held in the core, so their moment and levels are left out. Its PAW file is pslibrary's, regenerated with an added f projector that was set by agreement with VASP.", "Holding 4f in the core leaves false steps in formation energy from one lanthanide to the next. The energy above the hull mostly cancels these steps. A frozen 4f shell overstates the lanthanides' contraction. In our r²SCAN tests against measured cells, insulators' volumes were typically 2% too large with Pr or Nd and 1 to 2% too small with Dy to Tm, against 0.5% too large with Y, La or Lu."], "values": {"formation_energy_eV_per_atom": -0.413, "energy_above_hull_meV_per_atom": 0, "band_gap_eV": 0.0, "states_at_fermi_level_per_eV_per_atom": 0.43, "unenhanced_sommerfeld_coefficient_mJ_per_K2_per_mol_of_atoms": 1.02, "density_g_per_cm3": 8.17, "volume_Å3_per_atom": 18.04, "magnetic_order_without_4f_moments": "none", "dimensions_of_bonding": 3, "is_polar": false, "nearest_neighbours_Å": {"Zn–Zn": 2.55, "Tb–Zn": 2.97}, "neighbours": {"Tb": "14 Zn at 2.97 to 3.42 Å", "Zn1": "5 Zn at 2.55 to 2.80 Å and 5 Tb (2 at 2.97, 1 at 3.18 and 2 at 3.19 Å)", "Zn2": "6 Zn (3 at 2.57, 2 at 2.77 and 1 at 2.80 Å) and 4 Tb (3 at 2.98 and 1 at 3.15 Å)", "Zn3": "7 Zn at 2.55 to 3.07 Å and 5 Tb (2 at 3.08, 1 at 3.11 and 2 at 3.42 Å) [distorted cuboctahedron]"}, "shortest_distances_of_other_pairs_Å": {"Tb–Tb": 3.78}, "lowest_mixture_of_other_formulas": [{"formula": "Tb3Zn11", "space_group": "Immm", "share_of_atoms": 0.7, "formation_energy_eV_per_atom": -0.388, "structure_is_from": "the Materials Project"}, {"formula": "TbZn2", "space_group": "Imma", "share_of_atoms": 0.3, "formation_energy_eV_per_atom": -0.452, "structure_is_from": "the Materials Project"}], "energy_above_that_mixture_meV_per_atom": -6}, "structure": {"cell": {"a": 6.642, "b": 4.354, "c": 9.982}, "sites": [["Tb", "4c", 0.2192, 0.25, 0.1594], ["Zn", "4c", 0.0852, 0.25, 0.8531], ["Zn", "4c", 0.2777, 0.25, 0.4549], ["Zn", "4c", 0.4637, 0.25, 0.8942]], "relaxed_in": "r²SCAN", "before_relaxation": {"source": "a calculated one from the Materials Project", "space_group": "Pnma", "cell": {"a": 6.645, "b": 4.357, "c": 9.992}, "sites": [["Tb", "4c", 0.2188, 0.25, 0.1603], ["Zn", "4c", 0.0847, 0.25, 0.8526], ["Zn", "4c", 0.2806, 0.25, 0.4554], ["Zn", "4c", 0.4644, 0.25, 0.8959]]}}, "notes_on_the_results": {"notes": ["Another structure of this formula, one built by analogy with a form of CeZn₃, in space group Cmcm, lies 4 meV per atom above the crystal, which counts as a tie, and has nearly the same volume.", "The relaxed crystal is itself among the listed phases, one from the Materials Project, and the Materials Project or the COD lists a sample in its space group.", "No lower state came from starting with parallel or opposed spins."]}, "run_times": {"relaxation_and_ground_state": ["The learned potential PET-OMat, first guess at the structure, which DFT may not use (16 atoms): 9 s on 4 vCPUs (AMD EPYC).", "Our DFT code, r²SCAN single point, 3 runs (16 atoms): from 17 s (120 k-points, light settings) to 25 s (36 k-points, spin-polarised) on 4 vCPUs (AMD EPYC), summing to 62 s.", "Our DFT code, r²SCAN single point, 9 runs: from 11 s (16 atoms, 120 k-points, spin-polarised, light settings) to 24 s (32 atoms, 60 k-points, spin-polarised, light settings) on 16 vCPUs (AMD EPYC), summing to 2.4 min.", "Our DFT code, r²SCAN relaxation, 2 runs (16 atoms): 22 s (126 k-points, 6 steps) and 27 s (320 k-points, 5 steps) on 16 vCPUs (AMD EPYC).", "Our DFT code, r²SCAN single point with band energies (16 atoms, 168 k-points, bands at 174 k-points): 27 s on 16 vCPUs (AMD EPYC).", "Together these used 64 vCPU-minutes."]}}